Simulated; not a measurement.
{"formula": "BaCa2V2O8", "space_group": "R-3", "property": "Seebeck coefficient against doping and temperature", "of": {"carriers": "holes"}, "method": {"name": "Boltzmann equation at a constant relaxation time, on r²SCAN's bands with spin–orbit coupling", "program": "The DFT code and BoltzTraP2 26.3.1", "known_error": "In our only tests with gaps over 1 eV in r²SCAN, on three oxides and TiCoSb, whose gaps reach 2.2 eV, it fell short of all 14 measured coefficients, typically by a third."}, "notes": ["BoltzTraP2 interpolated the bands from 154 k-points that symmetry leaves distinct, and misses further points near the edges by about 2 meV.", "Each mass is that of one parabolic band with as many holes and the same conductivity or Seebeck coefficient.", "The values without an axis are for grains of all orientations side by side.", "While one sign of carrier conducts, the coefficient depends on how the relaxation time changes with energy, and not on its length. The second set of values has scattering in proportion to the density of states, which in doped crystals missed measurements by more, nearly always falling short, and sometimes had the wrong sign.", "Doping only moves the Fermi level in the static crystal's bands, which is crude at 10²¹ per cm³. Phonon drag and polarons are left out, and whether the crystal can be so doped or so heated isn't calculated.", "The remaining notes are on the crystal's structure and ground state.", "In our tests on thirteen oxides of pentavalent V, the gap in r²SCAN was from 13% narrower than the measured one to 30% wider, and more often wider."], "caution": "Some of these results are doubtful; see the notes after them.", "structure": {"cell": {"a": 5.562, "c": 19.838}, "sites": [["Ba", "3a", 0, 0, 0], ["Ca", "6c", 0, 0, 0.199], ["V", "6c", 0, 0, 0.4115], ["O", "6c", 0, 0, 0.3264], ["O", "18f", 0.0096, 0.4191, 0.2269]], "relaxed_in": "r²SCAN", "starting_structure": "a calculated one from the Open Quantum Materials Database"}, "values": {"net_doping_per_cm3": [1e+18, 1e+19, 1e+20, 1e+21], "seebeck_coefficient_microvolt_per_K": {"300 K": [823, 625, 426, 228], "600 K": [873, 675, 476, 278], "900 K": [901, 702, 504, 305]}, "seebeck_coefficient_with_scattering_by_density_of_states_microvolt_per_K": {"300 K": [794, 596, 398, 205], "600 K": [869, 671, 472, 276], "900 K": [904, 706, 508, 310]}, "seebeck_coefficient_by_axis_microvolt_per_K": {"a": {"300 K": [824, 626, 427, 229], "600 K": [874, 676, 478, 279], "900 K": [908, 709, 511, 313]}, "c": {"300 K": [822, 624, 426, 227], "600 K": [873, 674, 476, 277], "900 K": [896, 698, 500, 300]}}, "conductivity_over_relaxation_time_1e18_per_ohm_m_s": {"300 K": [0.0047, 0.047, 0.47, 4.5], "600 K": [0.0033, 0.033, 0.33, 3.2], "900 K": [0.0026, 0.026, 0.26, 2.5]}, "conductivity_over_relaxation_time_by_axis_1e18_per_ohm_m_s": {"a": {"300 K": [0.0027, 0.027, 0.27, 2.6], "600 K": [0.0019, 0.019, 0.19, 1.8], "900 K": [0.0015, 0.015, 0.15, 1.5]}, "c": {"300 K": [0.0088, 0.088, 0.88, 8.4], "600 K": [0.0062, 0.062, 0.61, 5.9], "900 K": [0.0048, 0.048, 0.48, 4.7]}}, "fermi_level_below_the_valence_band_top_eV": {"300 K": [-0.19, -0.13, -0.07, -0.01], "600 K": [-0.44, -0.32, -0.2, -0.08], "900 K": [-0.69, -0.52, -0.34, -0.15]}, "conductivity_mass_in_electron_masses": {"300 K": [6.0, 6.0, 6.0, 6.3], "600 K": [8.5, 8.5, 8.6, 8.8], "900 K": [11, 11, 11, 11]}, "seebeck_mass_in_electron_masses": {"300 K": [13, 13, 13, 12], "600 K": [9.5, 9.5, 9.4, 9.2], "900 K": [7.8, 7.8, 7.8, 7.6]}, "highest_power_factor_over_relaxation_time_1e10_W_per_m_K2_s": {"300 K": 23, "600 K": 25, "900 K": 24}, "doping_at_that_power_factor_per_cm3": {"300 K": 1e+21, "600 K": 1e+21, "900 K": 1e+21}, "seebeck_coefficient_at_that_power_factor_microvolt_per_K": {"300 K": 228, "600 K": 278, "900 K": 305}, "gap_of_these_bands_eV": 4.14}, "ground_state": {"method": "r²SCAN", "program": "dft", "energy_above_hull_meV_per_atom": 0, "magnetic_order": "none"}, "notes_on_the_results": {"notes": ["The holes are so heavy that they may hop rather than move in bands, which the calculation assumes.", "The bands have a gap of 4.14 eV, against a gap of 4.15 eV without spin–orbit coupling.", "Within 0.3 eV of their top, the valence bands have maxima at the zone-boundary point k = (0, 0, 1.5) (one valley), at the zone-boundary point k = (0, 0, 1.5) (one valley, 0.02 eV lower), at a point near k = (0.37, 0.01, 0.29) (6 valleys, 0.19 eV lower), at a point near k = (0, 0, 0.71) (2 valleys, 0.27 eV lower) and further off at other points. Here k is in the reciprocal axes of the conventional cell. Valleys with a barrier of under 15 meV between them count as one.", "The highest power factor is sought among the dopings of 10¹⁷ to 10²¹ per cm³ that give the coefficient the carriers' own sign, and leave the Fermi level within 0.5 eV of the gap. At 300, 600 and 900 K it is still rising at one of those limits."]}, "run_times": {"this_property": ["r²SCAN+SOC single point with band energies, 3 runs (13 atoms, 4×4×4 k-mesh): from 5 s (bands at 14 k-points) to 57 s (bands at 137 k-points) on 16 vCPUs, summing to 86 s.", "BoltzTraP2, band interpolation and Boltzmann transport (13 atoms, 15 bands, 154 irreducible k-points): 6 s on 4 vCPUs (AMD EPYC).", "BoltzTraP2, band interpolation and search for valleys (13 atoms, 15 bands, 154 irreducible k-points): 4 s on 4 vCPUs (AMD EPYC).", "Together these used 24 vCPU-minutes."]}}